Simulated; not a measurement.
{"series": "Reduction of Sn(IV) with 2 × L, at a net charge of −2, to Sn(II), with a proton for each electron", "what_changes": "the ligand L", "about": "These values are gathered from the members' own records, and the series may have further members that aren't given here. A pair of members is compared in the methods that have both. The methods disagree on it if two put it in opposite orders, each by more than any stated margin, and it's otherwise too close to tell if one is within that margin. Signs are counted likewise. A percentage is null where the mean size is within the margin. Agreement between methods doesn't show that they're right.", "quantities": [{"quantity": "standard potential against the hydrogen electrode, in V, with no outer waters", "methods_and_checks": ["Single points in def2-TZVPD and SMD water, with any CCSD(T) in a local approximation (DLPNO) and near its basis limit, on B3LYP-D4's structures and vibrations of the lowest forms that a learned potential proposed, at 25 °C. Each species' form was chosen by ωB97M-V, allowing for outer waters, and so needn't be its lowest without them, or in another method. Against 76 potentials that were measured, or follow from measured constants, ωB97M-V's values with no outer waters were 0.47 V off on average (83% of their mean size), with a mean error of +0.43. The other methods' average misses were: PBE0-D3(BJ) 0.36, r²SCAN-D4 0.27, LC-ωPBE-D3(BJ) 0.44, CCSD(T) 0.29 (on 12). Between like-charged cases that differ only in the ion or the ligand, the 104 changes were off by 29% of their measured mean size, and 99% of the 83 of 0.2 V or more had the right sign. Within one oxidation state, the 46 changes were off by 18% of their measured mean size, and 100% of the 35 of 0.2 V or more had the right sign. The check of ωB97M-V, whose marks were 0.3 V, 50% and 85%, was missed."], "members": [{"member": "chloride", "note": "[SnCl₂(OH)₄]²⁻ + 2 H⁺ + 2 e⁻ ⇌ [SnCl₂(OH)₂]²⁻ + 2 H₂O.", "ωB97M-V": 0.16, "PBE0-D3(BJ)": 0.22, "r²SCAN-D4": 0.07, "LC-ωPBE-D3(BJ)": 0.06, "CCSD(T)": 0.12}, {"member": "fluoride", "note": "[SnF₂(OH)₄]²⁻ + 2 H⁺ + 2 e⁻ ⇌ [SnF₂(OH)₂]²⁻ + 2 H₂O.", "ωB97M-V": -0.09, "PBE0-D3(BJ)": -0.02, "r²SCAN-D4": -0.18, "LC-ωPBE-D3(BJ)": -0.17, "CCSD(T)": -0.16}], "agreement": {"margin": 0.05, "all methods": {"on_each_member's_sign": {"agree": 1, "disagree": 0, "too_close_to_tell": 1}, "on_each_pair's_order": {"agree": 1, "disagree": 0}}, "PBE0-D3(BJ) against ωB97M-V": {"on_each_member's_sign": {"agree": 1, "disagree": 0, "too_close_to_tell": 1}, "on_each_pair's_order": {"agree": 1, "disagree": 0}, "mean_difference": 0.065, "mean_absolute_difference_as_percent_of_the_mean_size": 52.0, "mean_absolute_difference_in_changes_between_members_as_percent_of_their_mean_size": 4.0}, "r²SCAN-D4 against ωB97M-V": {"on_each_member's_sign": {"agree": 2, "disagree": 0}, "on_each_pair's_order": {"agree": 1, "disagree": 0}, "mean_difference": -0.09, "mean_absolute_difference_as_percent_of_the_mean_size": 72.0, "mean_absolute_difference_in_changes_between_members_as_percent_of_their_mean_size": 0.0}, "LC-ωPBE-D3(BJ) against ωB97M-V": {"on_each_member's_sign": {"agree": 2, "disagree": 0}, "on_each_pair's_order": {"agree": 1, "disagree": 0}, "mean_difference": -0.09, "mean_absolute_difference_as_percent_of_the_mean_size": 72.0, "mean_absolute_difference_in_changes_between_members_as_percent_of_their_mean_size": 8.0}, "CCSD(T) against ωB97M-V": {"on_each_member's_sign": {"agree": 2, "disagree": 0}, "on_each_pair's_order": {"agree": 1, "disagree": 0}, "mean_difference": -0.055, "mean_absolute_difference_as_percent_of_the_mean_size": 44.0, "mean_absolute_difference_in_changes_between_members_as_percent_of_their_mean_size": 12.0}}}]}